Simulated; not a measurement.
{"material": "amorphous SiO₂/largely crystalline HfO₂ with an oxide layer of 50% Ce and 50% Gd, at 10.9×10¹⁴ cations/cm²", "family": "thinner and thicker dipole layers between amorphous silica and largely crystalline hafnia", "design": {"dopant": "Ce", "codopant": "Gd", "share": 50, "cations": 12}, "added_cations_1e14_per_cm2": {"Ce": 5.44, "Gd": 5.44}, "method": "Learned potentials made this structure. NEP89 quenched the two films, and PET-MAD relaxed them, and then, with every mass set to 25 u, melted the middle of the stack at 5000 K, held it at 3200 K for 4.5 ps, cooled it to 1400 K in 9 ps and then to 100 K, and relaxed it. r²SCAN in VASP at 420 eV (PAW, Γ point, dipole correction) then relaxed it for up to 12 steps, towards 0.12 eV/Å. Atoms tagged 0 stayed where the potentials put them, and those tagged 2 moved as one body. A threshold shift is the vacuum step of a blank, which is the same stack with a layer of HfO₂, less this stack's. The learned potential is poor for open 4f shells, so it melted Y in place of Gd, and only the DFT relaxation tells the two apart. There Gd is trivalent, with its 4f electrons held in the core, so their levels are left out of the gap. Our DFT code has no PAW file of Eu, Gd or Yb with 4f in the core, so VASP calculated these cells. The undoped ones are our DFT code's. The blank's layer has as many cations as this one. What HSE06 adds to the blank is taken from a blank with eight. No cell was tested for whether bonds still join the silica to the hafnia.", "check_against_measurements": "At this dose the method failed its check. With La, Al and Y, mean shifts from the blank were 0.37 V off, where predicting no shift gives 0.29, though the three came out in the measured order. From the stack with no layer, which wasn't the check's zero, they were 0.20 V off. The measured values were interpolated or scaled from other doses, and the other elements and quantities are unchecked at this one. No measured shift was compared for Ce. Measured with Gd alone, in other stacks: about −0.35 V from a cap of unknown dose, though +0.11 V without the gate's silicon overlayer (Caraveo-Frescas et al., Applied Physics Letters, 2012).", "limits": "There is no silicon channel, gate metal or fixed charge, and the layer was put at the interface by hand. The potentials have no explicit long-range electrostatics. PET-MAD's energies favour large dipoles more than r²SCAN's do, so it probably exaggerates differences between layers. The slab's free faces can set its gap. The melt's height is fixed by an assumed volume for each oxide, which the added thickness mostly repeats.", "note": "This is one small glass. Its step scatters from glass to glass by 0.6 to 1.2 V, depending on the layer, so only the mean of many is a prediction. A state's shares are of its weight inside VASP's PAW spheres, and another division would give other shares.", "zero_of_the_shifts": "The blank only adds HfO₂ to HfO₂, which should shift nothing, yet its vacuum step lies 0.41 ± 0.05 V from that of the stack with no layer, for an unknown cause. So the zero of these shifts is unsure by about that much, and those from the blank were mostly more negative than the measured ones.", "threshold_shift_of_all_cells_V": {"mean": -0.702, "standard_error": 0.07, "cells": 125, "mean_from_the_stack_with_no_layer": -0.285}, "r2SCAN": {"vacuum_step_hafnia_less_silica_eV": 0.285, "slab_gap_eV": 0.317, "highest_filled_state_shares": {"Si": 0.0, "O": 0.94, "Hf": 0.06, "Gd": 0.0, "Ce": 0.0}, "lowest_empty_state_shares": {"Si": 0.0, "O": 0.02, "Hf": 0.0, "Gd": 0.0, "Ce": 0.98}, "threshold_shift_V": -1.8, "largest_force_left_eV_per_angstrom": 0.201, "dopants": {"Ce": {"effective_coordination_number": 5.25, "oxygen_bond_angstrom": 2.262, "share_of_its_oxygens_on_Si": 0.57, "share_of_its_oxygens_on_Hf": 0.29}, "Gd": {"effective_coordination_number": 5.39, "oxygen_bond_angstrom": 2.292, "share_of_its_oxygens_on_Si": 0.41, "share_of_its_oxygens_on_Hf": 0.52}}, "Si_O_Si_bridges": 39, "oxygens_on_one_Si": 18, "O_O_bonds": 0}, "structure_from_the_learned_potentials": {"cell_angstrom": [10.5, 10.5, 31.0], "elements": "Si Si O O O Si O Si Si O O Si O O Si O O O O O O Si O O Si Si Si Si O O O Si O O O O Si O Si O O O O O Si O O O Si O O Si O Si O O Si O O O Si O Si O O O O O Si O Si O Hf O Hf O O O O O O O O O Hf Hf Hf Hf O O O O O O O Hf Hf Hf O O O O O Hf Hf O O O O Hf O Hf O O O Hf O Hf Hf O Hf O O Hf O O O O Hf Hf Hf O Hf O O O O O Hf O Hf O O O O O O Gd O Gd Ce O O O O O Ce O O O O Gd O O Gd O O Ce Ce O O Gd Gd O Ce O Ce", "tags": "110100111011100001001011010000100110001000000011011111000101111100111011111111111121212121222112112221222221222212122122121212212121112121111222111111111111111111111111111111111", "positions_angstrom": [[0.3, 4.522, 12.957], [5.589, 7.44, 9.466], [6.332, 1.3, 5.226], [4.749, 4.07, 12.587], [5.314, 8.679, 8.433], [4.929, 1.329, 6.079], [4.266, 1.609, 11.991], [7.376, 3.26, 10.298], [1.065, 10.499, 12.201], [9.841, 3.925, 6.953], [5.724, 3.107, 10.272], [8.534, 0.934, 11.648], [7.846, 0.19, 15.504], [1.359, 10.039, 5.472], [8.41, 9.022, 7.42], [3.289, 8.158, 5.653], [5.456, 6.79, 6.449], [7.714, 4.069, 11.645], [3.045, 9.826, 7.665], [9.927, 9.384, 6.991], [4.357, 6.529, 10.04], [8.284, 3.799, 7.414], [3.006, 3.22, 10.526], [3.696, 5.457, 16.581], [10.483, 0.13, 6.118], [8.531, 6.883, 12.755], [7.74, 1.018, 6.0], [6.879, 6.454, 7.144], [4.402, 2.863, 6.16], [0.426, 1.409, 6.988], [2.108, 0.297, 10.988], [3.821, 6.833, 6.432], [3.861, 0.31, 5.389], [0.623, 8.505, 20.34], [0.237, 10.491, 18.528], [8.003, 7.577, 6.815], [0.567, 2.962, 7.379], [3.082, 6.84, 7.91], [1.486, 3.748, 10.155], [7.867, 2.301, 6.987], [8.279, 9.181, 9.012], [9.19, 0.723, 5.246], [6.716, 6.516, 8.763], [3.444, 5.372, 5.805], [4.472, 10.071, 8.439], [1.948, 3.514, 6.805], [8.189, 1.673, 13.017], [4.446, 0.007, 9.954], [2.856, 9.693, 6.035], [9.758, 5.798, 12.782], [8.08, 1.79, 10.361], [3.288, 5.743, 9.055], [6.307, 8.15, 10.733], [6.499, 5.629, 16.758], [8.104, 3.951, 9.006], [0.556, 2.949, 8.997], [3.469, 4.04, 6.755], [10.109, 0.544, 11.719], [7.447, 10.14, 6.782], [1.016, 8.911, 12.504], [4.455, 3.11, 11.325], [4.017, 9.676, 12.478], [6.921, 1.511, 15.694], [0.606, 3.845, 11.496], [3.98, 4.497, 8.26], [5.157, 0.792, 7.613], [1.875, 5.287, 9.674], [1.516, 0.848, 13.513], [3.686, 0.226, 11.332], [7.414, 4.981, 6.719], [7.864, 8.752, 10.546], [8.745, 7.625, 11.285], [7.858, 6.78, 21.593], [2.526, 7.993, 22.039], [7.606, 1.243, 21.697], [2.528, 3.871, 18.513], [7.796, 9.574, 18.07], [0.517, 1.497, 16.376], [9.615, 5.432, 21.771], [10.338, 9.577, 15.272], [7.343, 4.973, 20.896], [0.522, 3.079, 20.115], [2.423, 9.541, 25.766], [5.93, 7.437, 21.941], [2.421, 2.857, 24.24], [2.25, 3.997, 20.572], [5.921, 8.106, 24.246], [9.433, 9.217, 19.347], [4.172, 6.703, 23.76], [5.867, 0.201, 21.224], [9.423, 9.537, 25.77], [7.671, 9.225, 23.953], [2.421, 1.481, 25.713], [9.406, 7.945, 22.191], [5.928, 2.704, 22.06], [4.174, 0.192, 25.338], [2.544, 8.922, 20.037], [9.526, 6.087, 18.166], [2.422, 6.731, 25.715], [0.672, 9.224, 23.95], [0.674, 6.704, 23.759], [8.07, 2.691, 15.554], [0.671, 3.974, 23.947], [5.922, 2.858, 24.24], [7.673, 0.19, 25.339], [2.419, 4.29, 25.767], [7.67, 6.705, 23.76], [1.802, 7.738, 15.85], [4.17, 1.454, 23.756], [7.672, 5.441, 25.339], [0.674, 1.453, 23.754], [9.422, 2.857, 24.24], [9.173, 2.516, 22.147], [5.923, 4.286, 25.769], [4.734, 2.242, 19.582], [4.171, 5.441, 25.341], [7.673, 1.453, 23.756], [1.044, 9.75, 16.883], [0.672, 5.44, 25.338], [9.422, 6.728, 25.713], [9.213, 3.813, 20.67], [4.172, 3.975, 23.952], [2.197, 5.493, 21.866], [9.422, 8.107, 24.244], [3.106, 0.159, 20.623], [4.175, 9.227, 23.949], [9.422, 1.477, 25.709], [3.98, 7.126, 14.187], [2.423, 8.107, 24.243], [4.247, 1.423, 21.563], [0.673, 0.192, 25.336], [8.585, 7.243, 19.703], [4.064, 6.545, 21.619], [8.428, 10.318, 20.627], [5.921, 9.535, 25.774], [5.979, 1.612, 17.021], [9.422, 4.288, 25.767], [2.715, 2.712, 21.993], [6.009, 3.799, 20.051], [7.569, 2.407, 20.01], [0.61, 6.828, 21.572], [5.923, 1.475, 25.707], [7.672, 3.975, 23.95], [5.919, 6.726, 25.715], [5.928, 1.871, 14.434], [9.118, 4.184, 18.663], [3.619, 7.219, 19.801], [2.21, 6.238, 17.9], [3.438, 2.823, 15.354], [8.234, 8.597, 16.109], [3.818, 0.936, 14.479], [0.475, 5.249, 17.035], [0.775, 5.898, 19.661], [10.057, 3.466, 13.899], [1.596, 5.27, 13.598], [2.883, 10.315, 16.028], [0.807, 7.589, 14.117], [7.729, 10.024, 11.518], [6.037, 4.716, 18.103], [8.934, 7.826, 14.019], [5.296, 9.454, 14.908], [0.446, 3.174, 17.864], [7.026, 6.406, 13.049], [6.021, 7.194, 16.615], [4.315, 3.382, 17.286], [4.354, 4.758, 20.69], [6.018, 4.722, 15.454], [7.246, 3.793, 13.7], [9.892, 1.328, 14.66], [2.297, 8.584, 18.062], [4.838, 9.48, 18.181], [5.432, 8.145, 13.133], [3.693, 4.978, 14.421], [8.104, 5.987, 16.734], [4.174, 8.348, 16.337], [9.974, 8.074, 17.504], [6.201, 0.208, 18.922]]}, "structure_after_r2SCAN": {"cell_angstrom": [10.5, 10.5, 31.0], "elements": "Si Si O O O Si O Si Si O O Si O O Si O O O O O O Si O O Si Si Si Si O O O Si O O O O Si O Si O O O O O Si O O O Si O O Si O Si O O Si O O O Si O Si O O O O O Si O Si O Hf O Hf O O O O O O O O O Hf Hf Hf Hf O O O O O O O Hf Hf Hf O O O O O Hf Hf O O O O Hf O Hf O O O Hf O Hf Hf O Hf O O Hf O O O O Hf Hf Hf O Hf O O O O O Hf O Hf O O O O O O Gd O Gd Ce O O O O O Ce O O O O Gd O O Gd O O Ce Ce O O Gd Gd O Ce O Ce", "tags": "110100111011100001001011010000100110001000000011011111000101111100111011111111111121212121222112112221222221222212122122121212212121112121111222111111111111111111111111111111111", "positions_angstrom": [[0.279, 4.517, 12.948], [5.585, 7.438, 9.469], [6.332, 1.3, 5.226], [4.745, 4.071, 12.57], [5.314, 8.679, 8.433], [4.929, 1.329, 6.079], [4.26, 1.617, 11.972], [7.361, 3.261, 10.288], [1.056, 10.489, 12.147], [9.841, 3.925, 6.953], [5.713, 3.116, 10.249], [8.538, 0.93, 11.622], [7.881, 0.131, 15.469], [1.359, 10.039, 5.472], [8.41, 9.022, 7.42], [3.289, 8.158, 5.653], [5.456, 6.79, 6.449], [7.701, 4.059, 11.639], [3.045, 9.826, 7.665], [9.927, 9.384, 6.991], [4.353, 6.522, 10.037], [8.284, 3.799, 7.414], [3.003, 3.24, 10.517], [3.797, 5.43, 16.561], [10.483, 0.13, 6.118], [8.52, 6.867, 12.722], [7.74, 1.018, 6.0], [6.879, 6.454, 7.144], [4.402, 2.863, 6.16], [0.426, 1.409, 6.988], [2.107, 0.305, 10.944], [3.821, 6.833, 6.432], [3.861, 0.31, 5.389], [0.716, 8.424, 20.335], [0.283, 10.431, 18.53], [8.003, 7.577, 6.815], [0.567, 2.962, 7.379], [3.082, 6.84, 7.91], [1.474, 3.75, 10.153], [7.867, 2.301, 6.987], [8.279, 9.181, 9.012], [9.19, 0.723, 5.246], [6.716, 6.516, 8.763], [3.444, 5.372, 5.805], [4.472, 10.071, 8.439], [1.948, 3.514, 6.805], [8.218, 1.658, 13.004], [4.456, 0.015, 9.949], [2.856, 9.693, 6.035], [9.73, 5.774, 12.759], [8.054, 1.784, 10.347], [3.279, 5.742, 9.057], [6.298, 8.163, 10.728], [6.576, 5.608, 16.743], [8.104, 3.951, 9.006], [0.556, 2.949, 8.997], [3.469, 4.04, 6.755], [10.113, 0.551, 11.655], [7.447, 10.14, 6.782], [0.993, 8.905, 12.463], [4.451, 3.12, 11.309], [3.994, 9.678, 12.459], [6.957, 1.452, 15.655], [0.596, 3.838, 11.493], [3.98, 4.497, 8.26], [5.157, 0.792, 7.613], [1.856, 5.288, 9.659], [1.511, 0.822, 13.47], [3.678, 0.236, 11.315], [7.414, 4.981, 6.719], [7.859, 8.746, 10.537], [8.734, 7.602, 11.251], [7.951, 6.656, 21.57], [2.63, 7.87, 21.998], [7.724, 1.14, 21.677], [2.606, 3.806, 18.483], [7.907, 9.524, 18.085], [0.556, 1.366, 16.346], [9.707, 5.327, 21.731], [10.399, 9.491, 15.24], [7.451, 4.857, 20.862], [0.631, 3.032, 20.087], [2.536, 9.383, 25.718], [6.025, 7.298, 21.908], [2.533, 2.699, 24.193], [2.398, 3.852, 20.557], [6.033, 7.948, 24.198], [9.524, 9.117, 19.37], [4.284, 6.544, 23.712], [5.982, 0.112, 21.146], [9.535, 9.379, 25.723], [7.783, 9.066, 23.906], [2.533, 1.322, 25.665], [9.499, 7.814, 22.146], [6.03, 2.582, 22.006], [4.286, 0.033, 25.29], [2.628, 8.828, 20.052], [9.614, 6.006, 18.177], [2.534, 6.573, 25.668], [0.784, 9.066, 23.903], [0.787, 6.545, 23.712], [8.117, 2.629, 15.549], [0.784, 3.816, 23.9], [6.034, 2.699, 24.193], [7.785, 0.032, 25.291], [2.531, 4.131, 25.719], [7.782, 6.546, 23.712], [1.858, 7.672, 15.831], [4.283, 1.295, 23.709], [7.784, 5.282, 25.292], [0.786, 1.294, 23.707], [9.534, 2.698, 24.192], [9.278, 2.397, 22.094], [6.035, 4.127, 25.722], [4.824, 2.157, 19.554], [4.283, 5.283, 25.294], [7.785, 1.294, 23.708], [1.058, 9.679, 16.892], [0.785, 5.282, 25.29], [9.534, 6.569, 25.666], [9.321, 3.716, 20.649], [4.284, 3.817, 23.905], [2.284, 5.38, 21.763], [9.534, 7.948, 24.197], [3.228, 0.068, 20.559], [4.287, 9.069, 23.901], [9.534, 1.318, 25.661], [4.01, 7.155, 14.167], [2.535, 7.949, 24.196], [4.358, 1.287, 21.553], [0.785, 0.033, 25.289], [8.648, 7.16, 19.675], [4.158, 6.441, 21.575], [8.53, 10.212, 20.634], [6.033, 9.377, 25.727], [6.024, 1.55, 16.984], [9.535, 4.129, 25.72], [2.839, 2.573, 21.957], [6.115, 3.686, 20.061], [7.659, 2.289, 19.968], [0.694, 6.722, 21.541], [6.035, 1.317, 25.66], [7.785, 3.817, 23.903], [6.031, 6.568, 25.668], [5.967, 1.867, 14.406], [9.187, 4.111, 18.649], [3.707, 7.14, 19.758], [2.273, 6.201, 17.902], [3.468, 2.782, 15.33], [8.238, 8.489, 16.147], [3.833, 0.899, 14.45], [0.537, 5.181, 17.007], [0.769, 5.872, 19.601], [10.04, 3.468, 13.904], [1.576, 5.287, 13.564], [2.864, 10.261, 15.992], [0.779, 7.616, 14.13], [7.741, 10.012, 11.52], [6.137, 4.686, 18.08], [8.928, 7.838, 13.962], [5.259, 9.563, 14.886], [0.516, 3.095, 17.83], [7.027, 6.375, 13.034], [6.089, 7.17, 16.532], [4.414, 3.342, 17.274], [4.469, 4.661, 20.658], [6.106, 4.697, 15.43], [7.288, 3.76, 13.711], [9.911, 1.279, 14.643], [2.364, 8.572, 18.057], [4.937, 9.432, 18.092], [5.488, 8.201, 13.156], [3.672, 4.995, 14.395], [8.177, 5.97, 16.726], [4.202, 8.369, 16.374], [10.065, 8.01, 17.494], [6.318, 0.192, 18.9]]}, "run_times": ["melt and quench of 2 cells with the learned potential PET-MAD, 64 runs (177 atoms): 2,506 to 5,642 s each on 4 vCPUs (AMD EPYC, Intel Xeon).", "r²SCAN relaxation in VASP, 128 runs (177 atoms): 2,319 to 20,330 s each on 16 vCPUs (AMD EPYC, Intel Xeon).", "HSE06 single point in VASP, 4 runs (177 atoms): 1,984 to 5,320 s each on 16 vCPUs (AMD EPYC)."]}